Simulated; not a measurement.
{"formula": "Ca2Cu2ZrS5", "space_group": "C2/m", "property": "band gap under pressure", "method": {"name": "r²SCAN, from cells of slightly less and more volume with the shape and atoms relaxed, at 0 K", "program": "dft", "known_error": "In our tests of r²SCAN on nine mostly stiff crystals without moments, the gap's dE/d ln V was on average 1.0 eV from the measured one and its dE/dP 7 meV per GPa, though a soft crystal's error per GPa can be many times that."}, "notes": ["The remaining notes are on the crystal's structure and ground state.", "r²SCAN puts Cu's and Ag's filled d levels too high, so such a compound's gap is typically 0.6 to 1.1 eV too narrow, and can close."], "structure": {"cell": {"a": 12.559, "b": 3.772, "c": 9.126, "beta": 116.22}, "sites": [["Ca", "4i", 0.1669, 0, 0.7043], ["Cu", "4i", 0.4376, 0, 0.7042], ["Zr", "2a", 0, 0, 0], ["S", "2d", 0, 0.5, 0.5], ["S", "4i", 0.1658, 0, 0.2961], ["S", "4i", 0.3827, 0, 0.0649]], "relaxed_in": "r²SCAN", "starting_structure": "a guess, made by putting other elements into a structure that a learned potential had relaxed, and scaling its cell"}, "values": {"gap_slope_with_pressure_meV_per_GPa": -40.0, "gap_slope_with_log_volume_eV": 2.41, "least_direct_gap_slope_with_log_volume_eV": 1.46, "hydrostatic_bulk_modulus_GPa": 60.4}, "ground_state": {"method": "r²SCAN", "program": "dft", "energy_above_hull_meV_per_atom": 11, "band_gap_eV": 0.24, "magnetic_order": "none"}, "notes_on_the_results": {"notes": ["With 1% less and more volume (steps of 0.01 in ln V), and the shape and atoms relaxed, the pressure changes by +0.63 and −0.58 GPa, which is a bulk modulus of 60.4 GPa. Each 1% of volume changes a by 0.24%, b by 0.20% and c by 0.37%, and the angles too.", "The r²SCAN gap changes by −24 meV when squeezed and by +24 meV when stretched, so dE/d ln V is 2.41 eV and dE/dP is −40.0 meV per GPa.", "The least direct gap changes by −14 meV when squeezed and by +15 meV when stretched, so its dE/d ln V is 1.46 eV and its dE/dP is −24.1 meV per GPa."]}, "run_times": {"this_property": ["r²SCAN relaxation in a fixed cell, 9 runs (10 atoms, 216 k-points): from 8 s (1 step) to 18 s (5 steps) on 16 vCPUs (AMD EPYC), summing to 2.0 min.", "r²SCAN single point with band energies, 3 runs (10 atoms, 120 k-points, bands at 232 k-points): 10 to 12 s each on 16 vCPUs (AMD EPYC), summing to 33 s.", "Together these used 41 vCPU-minutes."]}}